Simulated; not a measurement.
{"fragment": "Co(CH3C(O)CHC(CH2)O)(acac)2", "formula": "CoC15H20O6", "abbreviations": {"acac": "acetylacetonate, C5H7O2"}, "face": "CoSi₂(111)", "about": "Part of a network of reactions for the thermal atomic layer deposition of CoSi2 on itself. The slab was cut from the crystal at rev-vdW-DF2's lattice (a = 5.349 Å), and is 10.7 Å thick, with its lowest 50% of atoms held and Si outermost. In rev-vdW-DF2 it had the lowest surface energy of 18 endings of 9 low-index faces that aren't polar, each in its smallest cell, at chemical potentials midway between those of the film's equilibria with its two neighbouring solids. In rev-vdW-DF2's tests of this slab with Cl, CO and an adatom, a finer k-mesh than the energies' moved an energy of adsorption by up to 0.02 eV (1.6%), a wider cell (where the site was the same) by 0.01 eV (1.2%), and more held layers by 0.09 eV (7.5%), where the percentages are of those energies' mean size.", "method": "Plane-wave PAW DFT. rev-vdW-DF2 made the structures and vibrations, from starts that learned potentials proposed, and r²SCAN+rVV10, optB88-vdW and RPBE are single points on those structures. optB88-vdW is close kin to rev-vdW-DF2, so their agreement shows little, and RPBE has no dispersion, so it binds large fragments too weakly. A star marks what is adsorbed. Each fragment is alone in its cell on a clean face, where a film that grows is crowded and rough. Energies are electronic, with no zero-point energy unless they say so. The slab is Co48Si96, with its lowest 72 atoms held, in a cell of 1.49 nm² by 30 Å, with a dipole correction. Its k-mesh is 2×2 shifted for structures and 3×3 shifted for energies, which are extrapolated from a Gaussian smearing of 0.2 eV. Each energy had a search for lower electronic states. rev-vdW-DF2's also tested for a magnet, and the other methods have spin only where it found one. Free molecules and solids were relaxed in rev-vdW-DF2 too, in cells and meshes of their own, and each method has one cutoff for them and the slab. Atoms count as bonded within 1.22 times the sum of their covalent radii plus 0.1 Å, and hollows of different stacking aren't told apart. Wavenumbers are with the slab held still, so by the reduced mass the stretch of a bond to one of its atoms is too low, by up to about half where that atom is much the lighter.", "search": "The learned potential PET-MAD relaxed 112 starts, which were made by docking it at random sites. It then tried 96 changes to the lowest. Another learned potential relaxed 144 more starts. DFT relaxed 5 of the proposed structures.", "known_errors": ["Against 9 binding energies of H, O and small molecules on Ru, Rh and Ir, derived from measurements, the mean absolute error was 0.33 eV (29% of the mean size) in rev-vdW-DF2, 0.49 (43%) in r²SCAN+rVV10, 0.33 (29%) in optB88-vdW and 0.29 (25%) in RPBE. In rev-vdW-DF2, all of them were too strong. RPBE's error is mostly that of NH₃ and two alkanes, which it binds too weakly or not at all. In rev-vdW-DF2, 7 differences between them of over 0.2 eV (0.61 on average) were 25% off, and 100% had the right sign. So rev-vdW-DF2 missed our pass mark (0.2 eV and 25%, with differences under 50% off and 85% right in sign). Trends between faces are barely tested. No measured case had a halogen, a precursor or a large ligand, or was on Mo or a compound.", "In all 26 whole reactions that were checked against tabulated enthalpies (of metal halides, carbonyls and RuO₄), all four methods put the way from the gaseous precursor to the film too far uphill, by a mean 1.6 to 1.9 eV a molecule (47% to 57% of the mean size). Their spread doesn't show this error, and how it's shared among the steps is unknown.", "A random 75 early fragments were searched again, about three times as hard and from another seed. In rev-vdW-DF2 that found a state over 0.1 eV lower (3% of a mean formation energy) in 6 of them, by at most 0.8 eV. The larger ones among them had had about 50 to 65 starts on PET-MAD, where later ones have 112."], "first_starts_that_became_something_else_on_PET-MAD": {"Co(CH3C(O)CHC(CH2)O)(acac)* + acac*": 8, "Co(acac)2* + CH3C(O)CHC(CH2)O*": 6, "Co(CH3C(O)CHC(CH3)(O)OC(CH3)CHC(CH2)O)(acac)*": 1, "Co(CH3C(O)CHCO)(acac)(CH3)* + CH3C(O)CHC(CH2)O*": 1, "others": 8}, "formation_energy_eV": {"reaction": "Co(solid) + 15 CH4(g) + 6 H2O(g) → Co(CH3C(O)CHC(CH2)O)(acac)2* + 26 H2(g)", "rev-vdW-DF2": 14.42, "r²SCAN+rVV10": 15.87, "optB88-vdW": 13.63, "RPBE": 20.86, "range": "7.23 eV, 45% of their mean size (2.24 eV without RPBE)", "signs": "agree"}, "in_rev-vdW-DF2": {"bonded": "Co to 1 Co and 1 Si; C to 1 Si (×2); O to 1 Si (×3)", "bonds_to_the_slab_Å": {"Co1–Co(s)": [2.71], "Co1–Si(s)": [2.81], "C2–Si(s)": [2.0], "C7–Si(s)": [2.19], "O28–Si(s)": [1.89], "O34–Si(s)": [1.82], "O42–Si(s)": [1.74]}, "own_bonds_Å": {"C2–C5": 1.47, "Co1–O6": 1.86, "C5–O6": 1.27, "C5–C7": 1.46, "C7–C9": 1.45, "C9–C10": 1.5, "Co1–O14": 1.89, "C9–O14": 1.26, "C15–C19": 1.51, "Co1–O20": 1.99, "C19–O20": 1.27, "C19–C21": 1.42, "C21–C23": 1.38, "C23–C24": 1.48, "Co1–O28": 1.94, "C23–O28": 1.33, "C29–C33": 1.48, "Co1–O34": 2.0, "C33–O34": 1.36, "C33–C35": 1.39, "C35–C37": 1.4, "C37–C38": 1.49, "C37–O42": 1.32}, "bader_charge_e": -2.1, "bader_charges_e": {"Co1": 1.08, "C2": -0.51, "C5": 0.76, "O6": -1.08, "C7": -0.33, "C9": 0.79, "C10": 0.01, "O14": -1.08, "C15": 0.01, "C19": 0.81, "O20": -1.1, "C21": -0.03, "C23": 0.6, "C24": -0.0, "O28": -1.25, "C29": 0.01, "C33": 0.56, "O34": -1.28, "C35": -0.01, "C37": 0.66, "C38": 0.01, "O42": -1.34}, "work_function_eV": {"clean": 5.15, "with_it": 3.41}, "d_band_centre_of_the_bonded_atoms_when_clean_eV": -1.25, "largest_move_of_a_slab_atom_Å": 0.22, "poses_and_their_eV_above_it_on_the_structures_mesh": [["Co to 1 Co and 1 Si; C to 1 Si (×2); O to 1 Si (×3)", 0.0], ["Co to 1 Co and 1 Si; O to 1 Si (×3); O to 1 Co and 1 Si (×2); C to 1 Si", 0.31], ["Co to 1 Co and 1 Si; C to 1 Co and 1 Si (×2); H to 1 Co; O to 1 Si (×4); C to 1 Si (×2)", 0.87]], "structure_Å": "Co1 0.00 0.00 2.14; C2 -1.17 -3.94 1.93; H3 -2.09 -3.82 2.52; H4 -0.68 -4.90 2.12; C5 -0.29 -2.77 2.11; O6 -0.87 -1.65 2.24; C7 1.16 -2.85 2.01; H8 1.57 -3.87 2.02; C9 2.00 -1.85 2.64; C10 3.32 -2.26 3.23; H11 3.98 -1.39 3.32; H12 3.80 -3.03 2.61; H13 3.14 -2.69 4.23; O14 1.69 -0.63 2.68; C15 -0.73 1.35 6.11; H16 -0.21 2.07 6.74; H17 -0.72 0.36 6.59; H18 -1.79 1.66 6.02; C19 -0.14 1.25 4.73; O20 -0.50 0.24 4.04; C21 0.75 2.26 4.29; H22 1.07 2.98 5.03; C23 1.27 2.44 3.02; C24 2.28 3.49 2.77; H25 3.18 3.05 2.29; H26 2.57 4.01 3.69; H27 1.90 4.23 2.03; O28 0.90 1.71 1.97; C29 -3.53 -0.37 3.00; H30 -3.84 -0.99 2.14; H31 -4.41 -0.11 3.60; H32 -2.84 -0.99 3.59; C33 -2.83 0.85 2.53; O34 -1.82 0.68 1.64; C35 -3.13 2.12 3.02; H36 -3.90 2.14 3.79; C37 -2.57 3.35 2.68; C38 -2.95 4.62 3.36; H39 -3.68 4.47 4.17; H40 -2.06 5.13 3.75; H41 -3.39 5.30 2.59; O42 -1.69 3.49 1.71; Co(s) 0.39 -0.21 -0.53; Si(s) -1.83 -0.12 0.00; Si(s) -1.76 -3.95 0.02; Si(s) 1.48 -2.16 -0.04; Si(s) 1.42 1.74 0.14; Si(s) -1.76 3.59 -0.03"}, "doubts": ["Some of these results are doubtful; see the notes after them."], "notes_on_the_results": {"doubts": ["In DFT 2 of its 5 starts didn't stay whole, and the lowest of those became Co(acac)2* + CH3C(O)CHC(CH2)O*, so this minimum may be a high and short-lived one, whose energy is no guide to how strongly the face binds it."]}, "run_times": ["a search for a fragment's poses with the learned potential PET-MAD (186 atoms): 4,180 s on 16 vCPUs (AMD EPYC).", "relaxations with a learned potential, and not DFT (186 atoms): 65 s on one shared H100.", "rev-vdW-DF2 relaxation of a slab, 6 runs (144 to 186 atoms): 66 to 2,972 s each on 16 vCPUs (AMD EPYC).", "rev-vdW-DF2 single point on a slab, with a search for lower electronic states, 3 runs (144 to 186 atoms): 41 to 1,933 s each on 16 vCPUs (AMD EPYC).", "r²SCAN+rVV10 single point on a slab, with a search for lower electronic states, 2 runs (144 to 186 atoms): 256 to 391 s each on 16 vCPUs (AMD EPYC).", "optB88-vdW single point on a slab, with a search for lower electronic states, 2 runs (144 to 186 atoms): 76 to 145 s each on 16 vCPUs (AMD EPYC).", "RPBE single point on a slab, with a search for lower electronic states, 2 runs (144 to 186 atoms): 65 to 111 s each on 16 vCPUs (AMD EPYC).", "rev-vdW-DF2 force constants of an adsorbate by finite differences in the DFT code, 7 runs (186 atoms): 1,458 to 2,473 s each on 16 vCPUs (AMD EPYC, Intel Xeon)."]}